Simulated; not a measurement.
{"formula": "Cu7Ag", "space_group": "P4/mmm", "property": "phonon spectrum", "method": {"name": "harmonic phonons by finite displacements in r²SCAN", "program": "The DFT code for the forces and phonopy 4.13 for the interpolation, with our own scripts for the force constants and sums", "known_error": "In our tests on crystals that r²SCAN makes metals without moments, the entropy at 298 K was typically 2% from the measured one and at worst 13% too low (13 crystals), the highest optical frequency at Γ, without any longitudinal shift, typically 4% and at worst 14% (14), and the zone's boundary wasn't tested."}, "notes": ["The force constants are from frozen waves at 10 distinct wavevectors, on a superlattice that is at least 14 Å across.", "The electrons are smeared by 0.15 eV, which weakens any anomaly that comes from the Fermi surface.", "The sums over the modes are given whether or not the crystal survives to each temperature, and leave out anharmonicity, thermal expansion and the electrons' part.", "The k-points can move a metal's low modes far: in our tests a denser mesh raised one by half in one metal, and made a large imaginary one real in another.", "An instability that the Fermi surface causes between the calculated wavevectors could be missed, as could a weak one to a uniform strain.", "The Debye temperature is that of a Debye spectrum with the same mean frequency, and can lie far from the usual one, which rests on the sound waves.", "The dispersion's lines are in the reciprocal axes of the conventional cell, and run from Γ up to the wave that doubles the primitive cell. A point with * is interpolated, which is least sure for the lowest branches, and can make a real mode imaginary."], "values": {"has_imaginary_modes": false, "highest_frequency_cm-1": 249, "optical_frequencies_at_gamma_cm-1": [105, 105, 117, 123, 123, 158, 158, 170, 171, 176, 177, 177, 178, 183, 192, 192, 212, 212, 238, 238, 241], "frequencies_at_zone_boundary_cm-1": {"Z": [61, 61, 65, 65, 94, 100, 118, 138, 138, 159, 159, 173, 174, 174, 174, 179, 186, 186, 214, 228, 228, 228, 228, 236], "M": [69, 69, 90, 91, 105, 105, 125, 125, 131, 131, 132, 132, 139, 164, 174, 174, 190, 208, 221, 221, 231, 248, 249, 249], "A": [75, 75, 105, 105, 106, 113, 124, 129, 129, 131, 131, 132, 133, 136, 163, 163, 196, 228, 228, 237, 237, 238, 239, 239], "R": [89, 95, 100, 117, 117, 130, 131, 131, 135, 142, 146, 165, 166, 187, 191, 193, 195, 195, 198, 202, 211, 216, 219, 221], "X": [94, 97, 104, 111, 112, 113, 120, 125, 148, 150, 160, 171, 172, 172, 177, 180, 186, 199, 205, 209, 215, 216, 219, 222]}, "dispersion_cm-1": {"(ζ, 0, 0)": {"ζ = 0": [0, 0, 0, 105, 105, 117, 123, 123, 158, 158, 170, 171, 176, 177, 177, 178, 183, 192, 192, 212, 212, 238, 238, 241], "ζ = 1/8*": [32, 32, 50, 104, 111, 113, 119, 127, 154, 156, 167, 169, 174, 176, 178, 179, 190, 190, 200, 209, 213, 235, 236, 239], "ζ = 1/4*": [63, 63, 97, 102, 102, 114, 123, 135, 146, 150, 155, 158, 175, 176, 183, 184, 189, 200, 201, 210, 217, 225, 228, 232], "ζ = 3/8*": [89, 89, 94, 102, 107, 126, 129, 137, 145, 145, 151, 152, 174, 176, 176, 188, 191, 199, 205, 210, 217, 218, 220, 224], "ζ = 1/2": [94, 97, 104, 111, 112, 113, 120, 125, 148, 150, 160, 171, 172, 172, 177, 180, 186, 199, 205, 209, 215, 216, 219, 222]}, "(ζ, ζ, 0)": {"ζ = 0": [0, 0, 0, 105, 105, 117, 123, 123, 158, 158, 170, 171, 176, 177, 177, 178, 183, 192, 192, 212, 212, 238, 238, 241], "ζ = 1/8*": [26, 46, 77, 103, 112, 113, 120, 122, 149, 154, 166, 166, 175, 175, 176, 182, 184, 196, 202, 207, 219, 231, 235, 237], "ζ = 1/4": [52, 90, 99, 101, 110, 111, 117, 133, 140, 148, 154, 155, 164, 166, 172, 175, 191, 198, 217, 219, 225, 227, 228, 234], "ζ = 3/8*": [66, 92, 94, 98, 102, 111, 122, 127, 130, 137, 140, 141, 151, 152, 174, 183, 192, 205, 214, 222, 226, 240, 242, 245], "ζ = 1/2": [69, 69, 90, 91, 105, 105, 125, 125, 131, 131, 132, 132, 139, 164, 174, 174, 190, 208, 221, 221, 231, 248, 249, 249]}, "(0, 0, ζ)": {"ζ = 0": [0, 0, 0, 105, 105, 117, 123, 123, 158, 158, 170, 171, 176, 177, 177, 178, 183, 192, 192, 212, 212, 238, 238, 241], "ζ = 1/8*": [17, 17, 25, 100, 100, 117, 127, 127, 158, 158, 159, 171, 176, 177, 177, 178, 191, 191, 192, 213, 213, 237, 237, 241], "ζ = 1/4*": [33, 33, 50, 89, 89, 116, 132, 132, 141, 158, 158, 172, 175, 175, 175, 178, 189, 189, 202, 218, 218, 236, 236, 240], "ζ = 3/8*": [49, 49, 74, 77, 77, 115, 123, 137, 137, 159, 159, 172, 174, 174, 175, 179, 187, 187, 211, 223, 223, 233, 233, 238], "ζ = 1/2": [61, 61, 65, 65, 94, 100, 118, 138, 138, 159, 159, 173, 174, 174, 174, 179, 186, 186, 214, 228, 228, 228, 228, 236]}}, "density_of_states": {"bin_width_cm-1": 20, "percent_of_modes": [0, 1, 1, 4, 7, 10, 13, 14, 14, 9, 10, 15, 1]}, "mean_frequency_cm-1": 159, "mean_frequency_by_element_cm-1": {"Cu": 162, "Ag": 143}, "debye_temperature_of_the_mean_frequency_K": 306, "widest_gap_cm-1": 0, "zero_point_energy_meV_per_atom": 29.7, "vibrational_free_energy_meV_per_atom": {"50 K": 29, "100 K": 26, "200 K": 7, "298 K": -23, "600 K": -157, "1000 K": -396}, "vibrational_entropy_J_per_K_mol_atoms": {"50 K": 2.8, "100 K": 10.8, "200 K": 24.5, "298 K": 33.7, "600 K": 50.6, "1000 K": 63.2}, "isochoric_heat_capacity_J_per_K_mol_atoms": {"50 K": 6.8, "100 K": 16.3, "200 K": 22.2, "298 K": 23.6, "600 K": 24.6, "1000 K": 24.8}, "isochoric_specific_heat_at_298_K_J_per_g_K": 0.342, "mean_on_site_force_constant_N_per_m": {"Cu": 107, "Ag": 152}, "rms_displacement_along_one_axis_at_298_K_Å": {"Cu": 0.085, "Ag": 0.079}, "rms_displacement_along_one_axis_at_0_K_Å": {"Cu": 0.043, "Ag": 0.036}, "rms_displacement_by_axis_at_298_K_Å": {"Cu": {"c": 0.086, "perpendicular to c": 0.085}, "Ag": {"c": 0.08, "perpendicular to c": 0.079}}}, "structure": {"cell": {"a": 3.662, "c": 7.274}, "sites": [["Cu", "1a", 0, 0, 0], ["Cu", "1b", 0, 0, 0.5], ["Cu", "1c", 0.5, 0.5, 0], ["Cu", "4i", 0, 0.5, 0.2372], ["Ag", "1d", 0.5, 0.5, 0.5]], "relaxed_in": "r²SCAN", "starting_structure": "a calculated one from the Open Quantum Materials Database"}, "ground_state": {"method": "r²SCAN", "program": "dft", "energy_above_hull_meV_per_atom": 57, "magnetic_order": "none"}, "notes_on_the_results": {"notes": ["The zone's boundary is listed only where a wave doubles the cell. The softest mode there has 100% of its kinetic energy on Cu, and moves the atoms mostly perpendicular to c. Cu moves furthest.", "The spectrum has no gap wider than 6 cm⁻¹.", "The remaining notes are on the crystal's structure and ground state.", "Another structure of this formula, one from OQMD in space group Pmmm, lies 6 meV per atom below the crystal."]}, "run_times": {"this_property": ["r²SCAN single point (8 atoms, 1,024 k-points): 28 s on 4 vCPUs (Intel Xeon).", "r²SCAN single point, 48 runs: from 46 s (8 atoms, 1,024 k-points) to 13 min (32 atoms, 256 k-points) on 16 vCPUs (Intel Xeon), summing to 3.6 h.", "phonopy, phonon spectrum and thermal properties from given force constants (8 atoms): 1 s on 4 vCPUs (AMD EPYC).", "phonopy, phonon density of states from given force constants (8 atoms): 2 s on 4 vCPUs (AMD EPYC).", "phonopy, phonon dispersion from given force constants (8 atoms): 2 s on 4 vCPUs (AMD EPYC).", "Together these used 57 vCPU-hours."]}}